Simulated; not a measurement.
{"formula": "IrPdSb6", "space_group": "C2/m", "property": "Mössbauer parameters", "of": {"nucleus": "121Sb"}, "method": {"name": "r²SCAN+rVV10", "program": "dft", "known_error": "In our tests its isomer shifts missed 16 measured ones by 0.5 mm/s on average, and its quadrupole couplings missed 83 measured ones of various elements, three of them Sb's, by 10% in the median."}, "notes": ["The parameters are for atoms at rest. Velocities are for the γ ray of 37.13 keV. The coupling is eQVzz, for the ground level's tabulated quadrupole moment Q of −543 mb (Stone, IAEA, INDC(NDS)-0833, 2021). A site's number counts its element's sites in the structure's order.", "The isomer shift is against InSb, from the density at the nucleus by a straight line that is fitted to the measured shifts of 16 sites. In our tests that line put InSb itself at +0.47 mm/s, and not at zero. How well it ranks similar crystals hasn't been tested.", "Spin–orbit coupling is left out, which can move the gradients at and beside Ir and Sb. In our tests it moved some heavy elements' by next to nothing, and Bi's in Bi₂Se₃ by over half.", "Where the asymmetry is near 1, the signs and Vzz's axis say little."], "structure": {"cell": {"a": 13.189, "b": 9.356, "c": 9.382, "beta": 134.57}, "sites": [["Ir", "4e", 0.25, 0.25, 0], ["Pd", "4f", 0.25, 0.25, 0.5], ["Sb", "4i", 0.1531, 0, 0.3086], ["Sb", "4i", 0.1622, 0, 0.0111], ["Sb", "8j", 0.002, 0.3463, 0.8441], ["Sb", "8j", 0.1534, 0.1583, 0.6571]], "relaxed_in": "r²SCAN+rVV10", "starting_structure": "a calculated one from the Alexandria database"}, "values": {"sites": {"Sb1": {"isomer_shift_mm_per_s": -1.51, "quadrupole_coupling_mm_per_s": -3.22, "Vzz_1e21_V_per_m2": 7.34, "asymmetry": 0.73, "Vzz_axis": "at 87° to its shortest bond (to Pd)"}, "Sb2": {"isomer_shift_mm_per_s": -0.2, "quadrupole_coupling_mm_per_s": 7.63, "Vzz_1e21_V_per_m2": -17.4, "asymmetry": 0.86, "Vzz_axis": "along b"}, "Sb3": {"isomer_shift_mm_per_s": -0.86, "quadrupole_coupling_mm_per_s": 6.36, "Vzz_1e21_V_per_m2": -14.5, "asymmetry": 0.58, "Vzz_axis": "at 14° to its shortest bond (to Ir)"}, "Sb4": {"isomer_shift_mm_per_s": -0.88, "quadrupole_coupling_mm_per_s": 6.16, "Vzz_1e21_V_per_m2": -14.0, "asymmetry": 0.69, "Vzz_axis": "at 17° to its shortest bond (to Ir)"}}, "mean_isomer_shift_mm_per_s": -0.86}, "ground_state": {"method": "r²SCAN+rVV10", "program": "dft", "energy_above_hull_meV_per_atom": 42, "magnetic_order": "none"}, "notes_on_the_results": {"notes": ["By Löwdin's projections, Sb2's valence shell holds 1.68 s and 3.24 p electrons, of which the p orbital along the axis of Vzz holds 1.19 electrons, and the two across it 1.03 each on average; Sb3's valence shell holds 1.71 s and 3.26 p electrons, of which the p orbital along the axis of Vzz holds 1.18 electrons, and the two across it 1.04 each on average; Sb4's valence shell holds 1.71 s and 3.25 p electrons, of which the p orbital along the axis of Vzz holds 1.17 electrons, and the two across it 1.04 each on average. These counts move charge from anions to cations, so they compare only between sites with like neighbours, and to about 0.03 electron. In our tests an imbalance of under 0.2 electron followed the gradient poorly. In a few test crystals an s electron was worth about −19 mm/s of shift, and a p electron +1."]}, "run_times": {"this_property": ["r²SCAN+rVV10 single point with electric field gradients, 2 runs (16 atoms): 30 s (6×6×6 k-mesh) and 56 s (500 k-points) on 16 vCPUs (Intel Xeon).", "r²SCAN+rVV10 single point (16 atoms, 6×6×6 k-mesh): 30 s on 16 vCPUs (AMD EPYC).", "Together these used 31 vCPU-minutes."]}}